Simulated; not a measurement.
{"formula": "Fe2Al4Si5O18", "space_group": "Cccm", "property": "surface energy and band edges", "of": {"face": "(1 1 0)", "terminations": ["2 O, with 2 O at 0.09 Å and Si at 0.25 Å beneath it as cut", "O, with O at 0.28 Å and Al at 0.44 Å beneath it as cut"]}, "method": {"name": "r²SCAN+U (U = 2.5 eV on Fe) on a slab", "program": "dft"}, "notes": ["The cut breaks 4.3 Fe–O (2.14 to 2.19 Å), 3.2 Si–O (1.58 to 1.61 Å) and 1.1 Al–O (1.72 Å) bonds per nm², for the two new faces together.", "The slab's two sides differ, so its energy and stress are their means, and any pair of numbers is in the order of the terminations.", "With a U, the d or f electrons at a face may have several states, and no other was sought.", "The slab is bare and stoichiometric. A learned potential (PET-OMat) chose its cut.", "The remaining notes are on the crystal's structure and ground state.", "In our tests on oxides, the gap in r²SCAN with a U missed measured ones by 0.5 eV on average, and was about as often too wide as too narrow.", "r²SCAN+U can choose the wrong magnetic order, or give one to a crystal that really has none."], "caution": "Some of these results are doubtful; see the notes after them.", "structure": {"cell": {"a": 9.861, "b": 17.274, "c": 9.303}, "sites": [["Fe", "8h", 0, 0.1632, 0.25], ["Al", "8k", 0.25, 0.25, 0.2497], ["Al", "8l", 0.193, 0.0498, 0], ["Si", "4a", 0, 0, 0.25], ["Si", "8l", 0.0793, 0.3097, 0], ["Si", "8l", 0.2334, 0.6346, 0], ["O", "8l", 0.0759, 0.6618, 0], ["O", "8l", 0.1867, 0.3784, 0], ["O", "8l", 0.2488, 0.5435, 0], ["O", "16m", 0.0851, 0.061, 0.1516], ["O", "16m", 0.1041, 0.2553, 0.1421], ["O", "16m", 0.1964, 0.1731, 0.3575]], "relaxed_in": "r²SCAN+U (U = 2.5 eV on Fe)", "starting_structure": "a measured one from the Crystallography Open Database", "slab": {"atoms": 174, "thickness_A": 25.7, "surface_cell": {"a": 9.3, "b": 9.95, "gamma": 90.0}}}, "values": {"mean_surface_energy_J_per_m2": null, "ionisation_energy_eV": null, "electron_affinity_eV": null}, "ground_state": {"method": "r²SCAN+U", "program": "dft", "energy_above_hull_meV_per_atom": 6, "magnetic_order": "antiferromagnetic", "kind_of_order_is_decided_in_this_method": false}, "notes_on_the_results": {"notes": ["Those differ slightly, which adds to the error of any difference between the runs, and can by itself fail a check.", "As cut, the slab has an electric field inside, from a polar cut or from charge that passes between its sides, and it wasn't relaxed. Another termination of this face needn't have one. Such a field tilts a slab's levels, and makes its energy depend on its thickness. So its figures are unreliable, and none is given as a value.", "The remaining notes are on the crystal's structure and ground state.", "The magnetic order is undecided, since the lowest states are too close to rank with confidence.", "The gap depends on the order: in r²SCAN+U and on the same k-points, another state, with a net moment of 4.0 μB per formula unit, has a gap that is 0.16 eV narrower."], "on_the_method": {"known_error": "None applies, since it gives no value."}}, "run_times": {"this_property": ["The learned potential PET-OMat, first guess at the structure, which DFT may not use (58 atoms): 15 s on 4 vCPUs (Intel Xeon).", "The learned potential PET-OMat, screening and relaxations of candidate slabs, 10 runs: from 9 s (at most 96 atoms) to 29 min (at most 200 atoms, 12 faces) on 16 vCPUs, summing to 49 min.", "r²SCAN+U relaxation in a fixed cell, 4 runs (spin-polarised): from 4.2 min (116 atoms, 4 k-points, cell with vacuum, 7 steps) to 6.9 min (58 atoms, 24 k-points, 8 steps) on 16 vCPUs (AMD EPYC), summing to 21 min.", "r²SCAN+U single point, 11 runs (spin-polarised): from 16 s (58 atoms, 3×3×3 k-mesh) to 26 min (174 atoms, 9 k-points, cell with vacuum) on 16 vCPUs (AMD EPYC), summing to 60 min.", "r²SCAN+U single point, 3 runs (174 atoms, 36 k-points, spin-polarised, cell with vacuum): 26 to 59 min each on 32 vCPUs, summing to 2.2 h.", "r²SCAN+U single point, with its SCF unconverged (174 atoms, 9 k-points, spin-polarised, cell with vacuum): 97 min on 32 vCPUs (AMD EPYC).", "r²SCAN+U single point (174 atoms, 9 k-points, spin-polarised, cell with vacuum): 12 h on 32 vCPUs (Intel Xeon).", "r²SCAN+U single point with band energies, 2 runs (58 atoms, bands at 1 k-point, spin-polarised): 16 s (8 k-points) and 26 s (3×3×3 k-mesh) on 16 vCPUs (AMD EPYC).", "HSE06 single point (58 atoms, 8 k-points, spin-polarised): 85 s on 32 vCPUs (AMD EPYC).", "Together these used 537 vCPU-hours.", "These runs were for 5 cuts of its faces together."]}}